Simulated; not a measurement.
{"step": "star-C4* → CCC* + C*", "abbreviations": {"star-C4": "three bare carbon atoms around a fourth, C4"}, "face": "TaSi₂(10-12)", "about": "Part of a survey of atoms and small clusters of C, B, Si and P, some with N or O, which a precursor or co-reactant might leave in the thermal atomic layer deposition of TaSi2 on itself. The slab was cut from the crystal at rev-vdW-DF2's lattice (a = 4.800, c = 6.586 Å), and is 7.6 Å thick, with its lowest 52% of atoms held and Si outermost. In rev-vdW-DF2 it had the lowest surface energy of 24 endings of 6 low-index faces that aren't polar, each in its smallest cell, at chemical potentials midway between those of the film's equilibria with its two neighbouring solids. In rev-vdW-DF2's tests of this slab with Cl, CO and an adatom, a finer k-mesh than the energies' moved an energy of adsorption by up to 0.009 eV (0.6%), a wider cell (where the site was the same) by 0.01 eV (0.7%), and more held layers by 0.06 eV (3.8%), where the percentages are of those energies' mean size.", "method": "Plane-wave PAW DFT in our DFT code. rev-vdW-DF2 made the structures and vibrations, from starts that learned potentials proposed, and r²SCAN+rVV10, optB88-vdW and RPBE are single points on those structures. optB88-vdW is close kin to rev-vdW-DF2, so their agreement shows little, and RPBE has no dispersion, so it binds large fragments too weakly. A star marks what is adsorbed. Each fragment is alone in its cell on a clean face, where a film that grows is crowded and rough. Energies are electronic, with no zero-point energy unless they say so. The slab is Ta27Si60, with its lowest 45 atoms held, in a cell of 1.53 nm² by 22.5 Å, with a dipole correction. Its k-mesh is 2×2 shifted for structures and 3×3 shifted for energies, which are extrapolated from a Gaussian smearing of 0.2 eV. Each energy had a search for lower electronic states. rev-vdW-DF2's also tested for a magnet, and the other methods have spin only where it found one. Wavenumbers are with the slab held still, so by the reduced mass the stretch of a bond to one of its atoms is too low, by up to about half where that atom is much the lighter. Reactants and products are each at their lowest found, and apart, from runs that aren't among those timed here. Atoms count as bonded within 1.22 times the sum of their covalent radii plus 0.1 Å, and hollows of different stacking aren't told apart.", "search": "The learned potential PET-MAD began 18 scans and 40 guesses with the bonds half made, and refined the lowest, which it also tried at 24 other places. Another learned potential climbed from 32 copies of the lowest tops. DFT tried 1 of the lowest paths, and a lower one may exist. Moves between sites and conformers are taken to be faster than the step. One calculator jumped between all these structures, which is the likely cause of any warning on its trajectory's energy.", "known_errors": ["Against 15 barriers of small molecules on Ru, Rh, Ir and NiAl, derived from measurements (three are those of functionals that match molecular beams, one of them RPBE), the mean absolute error was 0.41 eV (46% of the mean size) in rev-vdW-DF2, 0.50 (55%) in r²SCAN+rVV10, 0.35 (39%) in optB88-vdW and 0.16 (18%) in RPBE. On average rev-vdW-DF2 put the 7 from the gas 0.56 eV (77%) too low, the 5 splittings on the surface 0.29 eV (31%) too low and the 3 recombinations 0.28 eV (22%) too high. In rev-vdW-DF2, 29 differences between them of over 0.2 eV (0.87 on average) were 58% off, and 86% had the right sign. So rev-vdW-DF2 missed our pass mark (0.2 eV and 25%, with differences under 50% off and 85% right in sign). RPBE met it. Trends between faces are barely tested. No measured case had a halogen, a precursor or a large ligand, or was on Mo or a silicide.", "No measured case had B, Si, P, a bare cluster or a C–C scission, and the error in an energy of formation grows with each atom.", "A random 162 steps were searched again on PET-MAD alone, about three times as hard and from another seed. In rev-vdW-DF2 its top was over 0.1 eV lower (about 14% of a typical barrier) in 24, and that much higher in 11. Only 10 of the lower ones were converged saddles that lead to the products, and those were at most 0.5 eV lower.", "As a test of the program alone, VASP made r²SCAN+rVV10 single points on the same structures for 1099 steps of smaller fragments without spin. Its barriers differed from our DFT code's by a mean 0.004 eV (0.6% of their mean size), and by at most 0.03."], "outcome": "The top is a saddle that was converged on DFT's forces, with a negative curvature along its mode. DFT relaxations from its two sides gave the structures before and after it. Those could stop at 0.05 eV/Å, so either may be a shelf and no true minimum.", "top_above_the_reactants_eV": {"rev-vdW-DF2": 0.89, "r²SCAN+rVV10": 0.98, "optB88-vdW": 0.83, "RPBE": 0.9, "range": "0.15 eV, 17% of their mean size (0.15 eV without RPBE)"}, "reaction_energy_eV": {"rev-vdW-DF2": 0.28, "r²SCAN+rVV10": 0.34, "optB88-vdW": 0.14, "RPBE": 0.31, "range": "0.20 eV, 75% of their mean size (0.20 eV without RPBE)", "signs": "agree"}, "rates": {"about": "By transition-state theory, at kT/h over the highest in free energy of the top and the two sides, with no tunnelling, diffusion or count of equivalent paths. Where two fragments meet, a constant is per site, and is to be multiplied by both coverages. The adsorbate's atoms vibrate harmonically on a rigid slab, with imaginary modes and those under 50 cm⁻¹ raised to that, which understates the entropy of what is loosely bound.", "°C": [200, 300, 400], "forward": {"rev-vdW-DF2_zero_point_change_to_the_top_eV": -0.07, "rev-vdW-DF2_prefactor_over_the_top_at_300_°C_per_s": "1.4e+13", "log10_rate_constant_per_s": {"rev-vdW-DF2": [4.4, 6.0, 7.1], "r²SCAN+rVV10": [3.4, 5.1, 6.4], "optB88-vdW": [5.0, 6.5, 7.5], "RPBE": [4.2, 5.8, 7.0], "range": [1.6, 1.4, 1.1], "range_without_RPBE": [1.6, 1.4, 1.1]}}, "backward": {"rev-vdW-DF2_zero_point_change_to_the_top_eV": -0.01, "rev-vdW-DF2_prefactor_over_the_top_at_300_°C_per_s": "4.1e+12", "log10_rate_constant_per_s": {"rev-vdW-DF2": [6.2, 7.3, 8.1], "r²SCAN+rVV10": [5.9, 7.1, 7.9], "optB88-vdW": [5.3, 6.6, 7.5], "RPBE": [6.5, 7.5, 8.3], "range": [1.2, 0.9, 0.8], "range_without_RPBE": [0.9, 0.7, 0.6]}}}, "in_rev-vdW-DF2": {"apart": {"star-C4*": "C to 2 Si and 1 Ta (×2); C to 1 Ta; C to 1 Si and 2 Ta", "C*": "C to 1 Si and 2 Ta", "CCC*": "C to 2 Si and 1 Ta; C to 1 Ta; C to 1 Si and 2 Ta"}, "along_the_path": {"before": {"eV_against_the_top_on_the_structures_mesh": -0.89, "parting_C1–C2_Å": 1.5, "bonded": "C to 2 Si and 1 Ta (×2); C to 1 Ta; C to 1 Si and 2 Ta"}, "top": {"eV_against_the_top_on_the_structures_mesh": 0.0, "parting_C1–C2_Å": 1.96, "bonded": "C to 3 Si and 1 Ta; C to 1 Ta; C to 2 Si and 1 Ta; C to 1 Si and 2 Ta"}, "after": {"eV_against_the_top_on_the_structures_mesh": -0.97, "parting_C1–C2_Å": 2.88, "bonded": "C to 3 Si and 1 Ta; C to 2 Ta; C to 2 Si and 1 Ta; C to 1 Si and 2 Ta"}}, "at_the_top": {"bonds_to_the_slab_Å": {"C1–Si(s)": [1.87, 1.97, 2.0], "C1–Ta(s)": [2.35], "C2–Ta(s)": [2.21], "C3–Si(s)": [1.83, 1.9], "C3–Ta(s)": [2.4], "C4–Si(s)": [1.91], "C4–Ta(s)": [2.16, 2.4]}, "own_bonds_Å": {"C2–C3": 1.4, "C2–C4": 1.39}, "bader_charge_e": -4.77, "bader_charges_e": {"C1": -2.05, "C2": -0.22, "C3": -1.43, "C4": -1.07}, "work_function_eV": {"clean": 4.94, "with_it": 4.88}, "d_band_centre_of_the_bonded_atoms_when_clean_eV": 0.59, "largest_move_of_a_slab_atom_Å": 0.89, "wavenumbers_cm-1": "414i 363 410 417 444 512 542 587 684 731 1055 1406", "structure_Å": "C1 0.00 0.00 0.27; C2 1.80 0.72 0.53; C3 1.51 2.07 0.28; C4 2.59 -0.34 0.12; Ta(s) 1.25 0.62 -1.61; Si(s) -1.50 -0.57 -0.67; Si(s) 1.16 -1.61 0.06; Si(s) -0.39 1.93 0.24; Si(s) 2.30 3.45 -0.63; Ta(s) 4.32 -0.48 -1.16"}}, "notes_on_the_results": {"doubts": ["C* moves an atom of the slab by 0.83 Å, so it doesn't simply lie on the face as that was cut.", "CCC* moves an atom of the slab by 0.9 Å, so it doesn't simply lie on the face as that was cut.", "The top moves an atom of the slab by 0.89 Å, so it doesn't simply lie on the face as that was cut.", "The minimum just after the top lies 0.32 eV below the products apart, so the way back from there is that much higher."]}, "run_times": ["a search for a fragment's poses with the learned potential PET-MAD (91 atoms): 537 s on 16 vCPUs (AMD EPYC).", "a search for a step's saddles with the learned potential PET-MAD (91 atoms): 530 s on 16 vCPUs (AMD EPYC).", "rev-vdW-DF2 search for a saddle and its ends in our DFT code, with the learned potential PET-MAD choosing the steps (91 atoms): 421 s on 16 vCPUs (AMD EPYC).", "rev-vdW-DF2 relaxation of a slab in our DFT code (87 atoms): 36 s on 16 vCPUs (AMD EPYC).", "rev-vdW-DF2 single point on a slab in our DFT code, with a search for lower electronic states, 3 runs (87 to 91 atoms): 24 to 427 s each on 16 vCPUs (AMD EPYC).", "r²SCAN+rVV10 single point on a slab in our DFT code, with a search for lower electronic states, 2 runs (87 to 91 atoms): 109 to 243 s each on 16 vCPUs (AMD EPYC, Intel Xeon).", "optB88-vdW single point on a slab in our DFT code, with a search for lower electronic states, 2 runs (87 to 91 atoms): 45 to 132 s each on 16 vCPUs (AMD EPYC).", "RPBE single point on a slab in our DFT code, with a search for lower electronic states, 2 runs (87 to 91 atoms): 39 to 51 s each on 16 vCPUs (AMD EPYC).", "searches for saddles and their ends with a learned potential, and not DFT (91 atoms): 23 s on one shared H100.", "rev-vdW-DF2 force constants of an adsorbate by finite differences in our DFT code (91 atoms): 646 s on 16 vCPUs (Intel Xeon)."]}